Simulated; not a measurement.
{"formula": "NiSn2F6", "space_group": "C2/c", "property": "relaxed structure and formation energy", "method": {"name": "r²SCAN+U (U = 2.4 eV on Ni)", "program": "dft", "known_error": "On oxides and halides with a U in our tests, it missed measured formation enthalpies by 0.03 eV per atom and volumes by 1% on average. Its competing phases and elements may have used any of our builds. Put on one zero, their energies agreed within 0.13 meV per atom in nine of ten, but about one magnetic run in fifty ended in another state."}, "notes": ["A learned potential took the relaxation's first steps, and DFT finished it. No distortion of lower symmetry was looked for, except any that an order of spins or orbitals brings, so the crystal may be unstable against one.", "The values with spin–orbit coupling rest on a further run, with no atom moved and the spins started along c. All the others leave it out.", "The hull is built from a list of measured and predicted phases of these elements, in the same method. Most of those were relaxed by a learned potential and then loosely by DFT, which in a few left the potential's cell as it was.", "The energies of the metals with a U, and of O₂, F₂ and Cl₂, each have a shift that is fitted to measured formation enthalpies.", "In our tests on fluorides of Cr and Co, the method favoured the metal's higher valence by about 0.2 eV per metal atom, which bears on the energy above the hull.", "A label such as F1 counts that element's sites, in the structure's order.", "The formation energy is relative to Ni's fitted energy, grey Sn and F₂'s fitted energy.", "Our list of phases has no other structure of this formula, so none was compared.", "In our tests on five chlorides and bromides, the gap in r²SCAN with a U was up to 1.5 eV too narrow. We have tested no fluoride, whose gap may be several eV too narrow.", "r²SCAN+U can choose the wrong magnetic order, or give one to a crystal that really has none."], "caution": "Some of these results are doubtful; see the notes after them.", "structure": {"cell": {"a": 9.562, "b": 11.498, "c": 5.409, "beta": 105.03}, "sites": [["Ni", "4e", 0, 0.0676, 0.25], ["Sn", "8f", 0.157, 0.3727, 0.1206], ["F", "8f", 0.0957, 0.389, 0.4669], ["F", "8f", 0.118, 0.0561, 0.6174], ["F", "8f", 0.1282, 0.1933, 0.175]], "relaxed_in": "r²SCAN+U (U = 2.4 eV on Ni)", "before_relaxation": {"source": "a calculated one from the Alexandria database", "space_group": "C2/c", "cell": {"a": 9.63, "b": 11.765, "c": 5.277, "beta": 101.33}, "sites": [["Ni", "4e", 0, 0.0724, 0.25], ["Sn", "8f", 0.1631, 0.3788, 0.116], ["F", "8f", 0.0887, 0.3937, 0.4838], ["F", "8f", 0.1182, 0.0525, 0.6105], ["F", "8f", 0.1289, 0.1959, 0.1527]]}}, "values": {"formation_energy_eV_per_atom": -2.302, "energy_above_hull_meV_per_atom": 81, "band_gap_eV": 3.57, "gap_is_direct": false, "least_direct_gap_eV": 3.64, "density_g_per_cm3": 4.74, "volume_Å3_per_atom": 15.95, "magnetic_order": "antiferromagnetic", "kind_of_order_is_decided_in_this_method": true, "net_moment_μB_per_formula_unit": 0.0, "formation_energy_with_spin_orbit_eV_per_atom": -2.294, "band_gap_with_spin_orbit_eV": 3.55, "dimensions_of_bonding": 3, "is_polar": false, "nearest_neighbours_Å": {"Ni–F": 2.0, "Sn–F": 2.11}, "neighbours": {"Ni": "6 F (2 at 2.00, 2 at 2.02 and 2 at 2.06 Å) [NiF₆ octahedron, angles 80 to 95°]", "Sn": "4 F (2 at 2.11, 1 at 2.35 and 1 at 2.39 Å) [SnF₄, all to one side, with angles of 70 to 144°]", "F1": "2 Sn at 2.11 and 2.35 Å (109° apart)", "F2": "2 Ni at 2.02 and 2.06 Å (100° apart) and 1 Sn at 2.39 Å", "F3": "1 Ni at 2.00 Å and 1 Sn at 2.11 Å (Ni–F–Sn 147°)"}, "shortest_distances_of_other_pairs_Å": {"Ni–Ni": 3.12, "Sn–Sn": 3.63, "Ni–Sn": 3.88}, "lowest_mixture_of_other_formulas": [{"formula": "SnF2", "space_group": "Pbcn", "share_of_atoms": 0.667, "formation_energy_eV_per_atom": -2.42, "structure_is_from": "our own calculations"}, {"formula": "NiF2", "space_group": "P4_2/mnm", "share_of_atoms": 0.333, "formation_energy_eV_per_atom": -2.309, "structure_is_from": "the Materials Project"}], "energy_above_that_mixture_meV_per_atom": 81}, "notes_on_the_results": {"notes": ["The lowest orders that were compared lie within 1 meV per magnetic atom of each other, so in this method the crystal would order only below about 10 K, if at all, unless other pairs of spins couple more strongly.", "In a separate calculation of its elastic constants at 0 K, a strain lowered the structure's energy, so it came out mechanically unstable. These values are for it undistorted.", "Through its 6 F, Ni shares edges with 2 Ni, and corners with 6 Sn. Through its 4 F, Sn shares an edge with 1 Sn, and corners with 3 Ni.", "The SnF₂ in the mixture lies 4 meV per atom below a measured form, which is in space group C2/c (COD 1523455).", "The relaxed crystal is itself among the listed phases, one from Alexandria.", "Occupations of the d shells' natural orbitals, out of 1 for each spin, with U = 2.4 eV on Ni: Ni, majority 1.00 × 5 and minority 1.00 × 3, 0.10 × 2.", "The band gap is indirect, from a point near k = (0.63, 0, −0.34) to the zone-boundary point k = (0, 0, 0.5). The least direct gap lies at the zone-boundary point k = (0, 0, 0.5). Here k is in the reciprocal axes of the conventional cell."]}, "run_times": {"relaxation_and_ground_state": ["The learned potential PET-OMat, first guess at the structure, which DFT may not use (18 atoms): 9 s on 4 vCPUs (AMD EPYC).", "r²SCAN+U single point, 7 runs (18 atoms): from 13 s (36 k-points, light settings) to 23 s (36 k-points, spin-polarised) on 4 vCPUs (AMD EPYC), summing to 2.1 min.", "r²SCAN+U single point, 10 runs (spin-polarised): from 12 s (36 atoms, 16 k-points, light settings) to 33 s (18 atoms, 144 k-points) on 16 vCPUs (AMD EPYC), summing to 2.7 min.", "r²SCAN+U relaxation (18 atoms, 36 k-points, spin-polarised, 11 steps): 26 s on 16 vCPUs (AMD EPYC).", "r²SCAN+U single point with band energies, 3 runs (18 atoms, 144 k-points, spin-polarised): from 31 s (bands at 10 k-points) to 55 s (bands at 93 k-points) on 16 vCPUs (AMD EPYC), summing to 2.1 min.", "r²SCAN+U single point with band energies (18 atoms, 24 k-points, bands at 12 k-points, spin-polarised): 32 s on 4 vCPUs (AMD EPYC).", "r²SCAN+U+SOC single point with band energies (18 atoms, 24 k-points, bands at 12 k-points): 2.2 min on 16 vCPUs (AMD EPYC).", "Together these used 2.2 vCPU-hours."]}}